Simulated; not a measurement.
{"material": "amorphous SiO₂/largely crystalline HfO₂ with an oxide layer of 75% Dy and 25% Na", "family": "dipole layers between amorphous silica and largely crystalline hafnia", "design": {"dopant": "Na", "codopant": "Dy", "share": 75}, "added_cations_1e14_per_cm2": {"Dy": 5.44, "Na": 1.81}, "method": "Learned potentials made this structure. NEP89 quenched the two films, and PET-MAD relaxed them, and then, with every mass set to 25 u, melted the middle of the stack at 5000 K, held it at 3200 K for 4.5 ps, cooled it to 1400 K in 9 ps and then to 100 K, and relaxed it. r²SCAN in our DFT code at 500 eV (PAW, Γ point, dipole correction) then relaxed it for up to 12 steps, towards 0.12 eV/Å. Atoms tagged 0 stayed where the potentials put them, and those tagged 2 moved as one body. The undoped stacks' and crystalline oxides' values were calculated beforehand in our DFT code, with the same PAW files. A threshold shift is the vacuum step of a blank, which is the same stack with a layer of HfO₂, less this stack's. The learned potential is poor for open 4f shells, so it melted Y in place of Dy, and only the DFT relaxation tells the two apart. There Dy is trivalent, with its 4f electrons held in the core, so their levels are left out of the gap.", "check_against_measurements": "This method missed its check: for six elements, differences between mean shifts were 0.32 V off, where 0.25 was allowed and predicting no change gives 0.44. That supports a large change's direction, and not its size. The other quantities are unchecked. Measured with Dy alone, in other stacks: about −0.25 V from a 1 nm cap, of which an unknown share reached the interface (Van Elshocht et al., Journal of Vacuum Science and Technology B 27, 209, 2009). No measured shift was compared for Na.", "limits": "There is no silicon channel, gate metal or fixed charge, and the layer was put at the interface by hand. The potentials have no explicit long-range electrostatics. PET-MAD's energies favour large dipoles more than r²SCAN's do, so it probably exaggerates differences between layers. The slab's free faces can set its gap. The melt's height is fixed by an assumed volume for each oxide, which the added thickness mostly repeats.", "note": "This is one small glass. Its step scatters from glass to glass by 0.6 to 1.2 V, depending on the layer, so only the mean of many is a prediction. A state's shares are as our DFT code divides it among the atoms, and another division would give other shares.", "caution": "Some of these results are doubtful; see the notes after them.", "zero_of_the_shifts": "The blank only adds HfO₂ to HfO₂, which should shift nothing, yet its vacuum step lies 0.26 ± 0.05 V from that of the stack with no layer, for an unknown cause. So the zero of these shifts is unsure by about that much, and those from the blank were mostly more negative than the measured ones.", "threshold_shift_of_all_cells_V": {"mean": -0.84, "standard_error": 0.089, "cells": 127, "mean_from_the_stack_with_no_layer": -0.579}, "r2SCAN": {"vacuum_step_hafnia_less_silica_eV": -0.641, "slab_gap_eV": 3.856, "highest_filled_state_shares": {"O": 0.94, "Si": 0.0, "Hf": 0.01, "Dy": 0.04, "Na": 0.0}, "lowest_empty_state_shares": {"O": 0.39, "Si": 0.0, "Hf": 0.61, "Dy": 0.0, "Na": 0.0}, "threshold_shift_V": -1.054, "largest_force_left_eV_per_angstrom": 0.543, "dopants": {"Dy": {"effective_coordination_number": 5.31, "oxygen_bond_angstrom": 2.238, "share_of_its_oxygens_on_Si": 0.4, "share_of_its_oxygens_on_Hf": 0.64}, "Na": {"effective_coordination_number": 4.22, "oxygen_bond_angstrom": 2.322, "share_of_its_oxygens_on_Si": 1.0, "share_of_its_oxygens_on_Hf": 0.0}}, "Si_O_Si_bridges": 43, "oxygens_on_one_Si": 10, "O_O_bonds": 0}, "structure_from_the_learned_potentials": {"cell_angstrom": [10.5, 10.5, 29.0], "elements": "O O O O O Si Si O O O O O O O Si O O Si O O O Si Si Si Si O O Si O O O Si O Si O O O O O O O Si O O O Si O Si O O Si Si O O Si O Si O O Si Si O O O Si O Si O O Si O Si O O O O Hf Hf O Hf Hf O O O O O O O O Hf O O Hf Hf O Hf O Hf Hf O O O Hf O Hf Hf O Hf O Hf O O O O Hf O Hf Hf O Hf O Hf O Hf O O O O O O O O O O O O O O O Hf Hf Hf O O Dy Na O O O O Dy O O O Dy Na O O Dy Dy O Dy", "tags": "000100001100000111100001011101001111100100100110101111101101001110011110211212212211111222212122211111211222112122121222111211122212112221212112111111111111111111", "positions_angstrom": [[8.595, 2.858, 5.243], [7.49, 2.323, 7.554], [4.572, 2.184, 7.838], [5.574, 7.372, 12.412], [8.938, 7.068, 8.495], [7.246, 3.088, 6.145], [4.482, 1.883, 6.249], [7.182, 4.684, 6.427], [7.859, 3.231, 11.723], [5.805, 2.568, 10.236], [0.291, 10.341, 7.908], [3.583, 8.041, 5.792], [9.866, 8.601, 6.202], [5.073, 6.066, 6.356], [10.054, 2.414, 5.846], [1.854, 5.204, 12.053], [1.073, 2.932, 11.167], [4.578, 1.855, 9.44], [4.549, 0.247, 9.59], [5.875, 2.416, 5.565], [7.478, 7.368, 6.393], [3.532, 6.531, 6.396], [8.811, 2.454, 8.476], [5.844, 8.425, 11.265], [6.568, 6.095, 6.93], [8.908, 3.753, 9.41], [2.178, 9.507, 10.385], [4.368, 3.997, 13.561], [2.935, 6.519, 7.916], [3.255, 4.725, 10.026], [10.207, 0.818, 5.508], [3.209, 9.513, 6.379], [3.261, 3.293, 12.546], [0.83, 9.075, 11.234], [0.864, 9.774, 12.665], [4.003, 5.492, 14.06], [9.033, 1.156, 9.389], [2.65, 5.409, 5.582], [6.499, 6.269, 8.551], [3.189, 2.293, 10.107], [4.184, 0.282, 6.004], [2.167, 3.931, 6.123], [0.967, 5.771, 9.569], [8.343, 9.506, 8.02], [10.048, 2.59, 7.456], [7.642, 6.84, 9.532], [9.897, 4.997, 11.659], [9.527, 10.202, 8.918], [7.757, 5.71, 10.652], [0.786, 3.398, 5.42], [2.574, 3.535, 11.075], [1.048, 10.376, 14.212], [10.081, 9.518, 10.263], [4.502, 8.307, 10.247], [0.703, 5.891, 11.19], [2.064, 4.099, 7.757], [3.587, 9.45, 9.553], [2.117, 9.702, 15.205], [1.741, 9.798, 5.784], [8.614, 4.376, 10.877], [8.673, 8.107, 7.226], [3.147, 9.31, 7.982], [0.621, 7.484, 11.472], [6.056, 9.877, 11.907], [6.068, 0.211, 13.315], [3.262, 2.797, 5.718], [2.335, 5.307, 8.828], [7.138, 8.166, 10.281], [5.743, 1.712, 12.742], [6.264, 2.882, 11.789], [7.565, 0.358, 13.873], [0.245, 10.005, 6.318], [4.022, 2.754, 23.69], [5.167, 2.717, 20.106], [4.852, 6.219, 19.907], [1.58, 2.753, 23.75], [9.256, 0.987, 19.638], [2.729, 4.503, 23.325], [9.23, 8.002, 21.736], [1.33, 9.692, 18.474], [0.141, 6.252, 22.226], [9.27, 9.758, 23.686], [2.63, 2.58, 19.595], [4.899, 4.226, 17.948], [2.323, 4.923, 18.605], [5.178, 9.83, 20.084], [1.667, 1.389, 14.051], [9.27, 2.757, 23.689], [6.828, 2.755, 23.743], [2.728, 1.002, 23.324], [6.509, 1.005, 21.925], [7.786, 6.331, 19.924], [7.975, 4.504, 23.317], [3.883, 4.278, 19.673], [1.58, 9.751, 23.749], [0.143, 2.754, 22.22], [9.232, 1.011, 21.732], [1.148, 2.93, 18.241], [3.918, 0.966, 19.5], [10.496, 9.69, 20.071], [7.187, 2.498, 16.151], [8.17, 10.478, 16.822], [2.729, 8.001, 23.326], [2.817, 0.389, 17.766], [0.952, 6.289, 17.954], [5.391, 6.255, 22.216], [6.505, 4.505, 21.926], [7.976, 8.004, 23.318], [8.022, 9.838, 19.671], [6.479, 2.892, 17.878], [3.982, 1.005, 21.738], [10.344, 6.282, 19.964], [6.829, 6.255, 23.742], [4.022, 9.757, 23.696], [8.958, 7.954, 19.568], [3.98, 8.009, 21.739], [3.896, 8.185, 19.656], [7.978, 1.005, 23.316], [1.257, 1.004, 21.934], [0.144, 9.752, 22.219], [10.278, 4.484, 18.028], [8.924, 4.583, 19.559], [9.638, 2.733, 14.425], [5.391, 2.754, 22.217], [7.479, 4.71, 18.078], [5.298, 1.174, 17.948], [10.338, 2.822, 20.115], [1.255, 4.505, 21.939], [1.582, 6.252, 23.757], [4.025, 6.255, 23.693], [2.644, 9.841, 19.997], [6.83, 9.755, 23.744], [1.581, 5.995, 16.182], [4.316, 3.089, 14.893], [9.226, 4.511, 21.734], [3.978, 4.509, 21.736], [9.27, 6.254, 23.698], [7.947, 2.459, 19.221], [1.257, 7.999, 21.937], [8.535, 1.343, 15.241], [5.391, 9.756, 22.22], [6.24, 6.363, 18.124], [2.273, 7.785, 18.542], [6.507, 8.006, 21.927], [6.524, 9.816, 18.119], [1.201, 1.607, 9.367], [5.097, 8.167, 18.112], [7.393, 7.823, 14.933], [5.306, 6.235, 16.383], [5.612, 4.192, 12.495], [3.481, 4.85, 16.22], [5.025, 10.15, 14.422], [2.19, 2.91, 16.593], [10.313, 8.134, 17.859], [8.939, 8.643, 15.987], [3.917, 6.19, 11.72], [7.695, 7.811, 17.852], [10.075, 10.309, 14.914], [0.818, 3.278, 13.362], [5.41, 7.569, 14.592], [0.197, 1.042, 18.179], [3.34, 1.057, 15.631]]}, "structure_after_r2SCAN": {"cell_angstrom": [10.5, 10.5, 29.0], "elements": "O O O O O Si Si O O O O O O O Si O O Si O O O Si Si Si Si O O Si O O O Si O Si O O O O O O O Si O O O Si O Si O O Si Si O O Si O Si O O Si Si O O O Si O Si O O Si O Si O O O O Hf Hf O Hf Hf O O O O O O O O Hf O O Hf Hf O Hf O Hf Hf O O O Hf O Hf Hf O Hf O Hf O O O O Hf O Hf Hf O Hf O Hf O Hf O O O O O O O O O O O O O O O Hf Hf Hf O O Dy Na O O O O Dy O O O Dy Na O O Dy Dy O Dy", "tags": "000100001100000111100001011101001111100100100110101111101101001110011110211212212211111222212122211111211222112122121222111211122212112221212112111111111111111111", "positions_angstrom": [[8.595, 2.858, 5.243], [7.49, 2.323, 7.554], [4.572, 2.184, 7.838], [5.625, 7.42, 12.277], [8.938, 7.068, 8.495], [7.246, 3.088, 6.145], [4.482, 1.883, 6.249], [7.182, 4.684, 6.427], [7.974, 3.146, 11.638], [5.845, 2.603, 10.128], [0.291, 10.341, 7.908], [3.583, 8.041, 5.792], [9.866, 8.601, 6.202], [5.073, 6.066, 6.356], [10.054, 2.414, 5.846], [1.926, 5.313, 12.057], [1.157, 3.014, 11.355], [4.565, 1.886, 9.426], [4.544, 0.284, 9.599], [5.875, 2.416, 5.565], [7.478, 7.368, 6.393], [3.532, 6.531, 6.396], [8.811, 2.454, 8.476], [5.931, 8.468, 11.151], [6.568, 6.095, 6.93], [8.993, 3.762, 9.385], [2.256, 9.446, 10.376], [4.606, 4.214, 13.332], [2.935, 6.519, 7.916], [3.29, 4.763, 10.006], [10.207, 0.818, 5.508], [3.209, 9.513, 6.379], [3.484, 3.409, 12.443], [0.91, 9.059, 11.228], [1.151, 9.668, 12.688], [4.12, 5.692, 13.727], [9.009, 1.15, 9.386], [2.65, 5.409, 5.582], [6.499, 6.269, 8.551], [3.177, 2.332, 10.084], [4.184, 0.282, 6.004], [2.167, 3.931, 6.123], [0.98, 5.773, 9.574], [8.343, 9.506, 8.02], [10.048, 2.59, 7.456], [7.67, 6.793, 9.525], [9.931, 5.053, 11.654], [9.527, 10.202, 8.918], [7.784, 5.651, 10.622], [0.786, 3.398, 5.42], [2.625, 3.588, 11.074], [1.24, 10.491, 14.127], [10.174, 9.628, 10.296], [4.617, 8.328, 10.114], [0.731, 5.91, 11.2], [2.064, 4.099, 7.757], [3.637, 9.46, 9.517], [2.058, 9.861, 15.4], [1.741, 9.798, 5.784], [8.711, 4.359, 10.869], [8.673, 8.107, 7.226], [3.147, 9.31, 7.982], [0.575, 7.502, 11.434], [6.12, 9.933, 11.77], [6.201, 0.3, 13.146], [3.262, 2.797, 5.718], [2.335, 5.307, 8.828], [7.249, 8.164, 10.241], [5.784, 1.782, 12.609], [6.366, 2.919, 11.649], [7.72, 0.466, 13.626], [0.245, 10.005, 6.318], [4.26, 2.958, 23.031], [5.388, 2.919, 19.451], [5.094, 6.458, 19.284], [1.818, 2.957, 23.091], [9.406, 1.111, 18.944], [2.967, 4.706, 22.666], [9.468, 8.206, 21.077], [1.517, 9.934, 17.609], [0.379, 6.456, 21.567], [9.508, 9.962, 23.027], [2.807, 2.901, 19.076], [5.056, 4.376, 17.396], [2.587, 5.235, 17.933], [5.35, 10.036, 19.441], [1.99, 1.396, 13.844], [9.508, 2.961, 23.03], [7.066, 2.959, 23.084], [2.966, 1.206, 22.665], [6.747, 1.209, 21.266], [8.037, 6.505, 19.3], [8.213, 4.708, 22.658], [4.044, 4.523, 19.067], [1.818, 9.955, 23.09], [0.381, 2.958, 21.561], [9.47, 1.215, 21.073], [1.358, 2.99, 17.61], [4.071, 1.238, 18.918], [10.73, 9.899, 19.328], [7.228, 2.676, 15.646], [8.425, 10.773, 16.553], [2.967, 8.205, 22.667], [2.755, 1.146, 17.277], [1.101, 6.491, 17.315], [5.629, 6.459, 21.557], [6.743, 4.709, 21.267], [8.214, 8.208, 22.659], [8.18, 9.987, 19.174], [6.613, 3.083, 17.407], [4.22, 1.209, 21.079], [10.585, 6.48, 19.333], [7.067, 6.459, 23.082], [4.26, 9.961, 23.036], [9.194, 8.164, 18.961], [4.218, 8.212, 21.08], [4.053, 8.393, 18.978], [8.216, 1.209, 22.656], [1.495, 1.208, 21.275], [0.382, 9.956, 21.56], [10.514, 4.634, 17.418], [9.171, 4.724, 18.921], [9.864, 2.959, 14.305], [5.629, 2.958, 21.558], [7.662, 4.87, 17.492], [5.359, 1.333, 17.282], [10.57, 2.972, 19.435], [1.493, 4.709, 21.28], [1.82, 6.456, 23.098], [4.263, 6.459, 23.034], [2.865, 10.065, 19.151], [7.068, 9.959, 23.085], [1.679, 6.202, 15.525], [4.625, 3.355, 14.696], [9.465, 4.714, 21.074], [4.216, 4.712, 21.077], [9.508, 6.458, 23.038], [8.125, 2.661, 18.692], [1.495, 8.203, 21.278], [8.687, 1.573, 14.939], [5.629, 9.959, 21.561], [6.504, 6.555, 17.626], [2.436, 8.006, 17.849], [6.745, 8.21, 21.268], [6.661, 10.01, 17.602], [1.092, 1.526, 9.746], [5.216, 8.396, 17.402], [7.377, 8.215, 14.535], [5.555, 6.337, 15.926], [5.835, 4.311, 12.282], [3.624, 5.142, 15.82], [5.14, 10.303, 14.281], [2.173, 3.309, 15.786], [10.453, 8.303, 17.198], [9.028, 8.898, 15.491], [3.87, 6.394, 11.545], [7.853, 8.06, 17.31], [10.198, 10.567, 14.576], [1.232, 3.537, 13.688], [5.409, 7.819, 14.386], [0.263, 1.265, 17.426], [3.714, 1.373, 15.294]]}, "notes_on_the_results": {"known_limit": "Where our DFT code holds a lanthanide's 4f shell in the core, it uses pslibrary's PAW files with an added f projector. That projector was set by agreement with VASP, so a repeat in VASP isn't wholly independent. "}, "run_times": ["melt and quench of 2 cells with the learned potential PET-MAD, 64 runs (162 atoms): 2,286 to 7,151 s each on 4 vCPUs (AMD EPYC, Intel Xeon).", "r²SCAN relaxation in our DFT code, 127 runs (162 atoms): 120 to 1,140 s each on 16 vCPUs (AMD EPYC, Intel Xeon).", "HSE06 single point in our DFT code, 4 runs (162 atoms): 818 to 1,476 s each on 16 vCPUs (Intel Xeon)."]}